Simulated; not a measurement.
{"material": "amorphous Ga₀.₉Si₀.₁O₁.₅₅ on SiGe", "family": "amorphous insulators on silicon, germanium and other cubic channels", "design": {"channel": "SiGe", "host": "Ga", "guest": "Si", "share": 0.1, "nitrogen": 0}, "what": "one periodic stack of amorphous Ga₀.₉Si₀.₁O₁.₅₅ and SiGe(001), with two interfaces", "formula": "Ga50Ge44O103Si50", "method": "A stack is periodic, with two abrupt interfaces on SiGe(001), and has no native oxide, interlayer, hydrogen or fixed charge. The insulator has just enough extra anions to take the electrons of the faces' cut bonds. The channel is an unstrained, ordered cell of eight atoms, and not a random alloy. The insulator was melted and quenched between the faces by the learned potential PET-MAD, with every mass set to 25 u, under restraints that keep the channel whole, its back bonds free of anions, the anions apart and the film unpolarised. Then r²SCAN relaxed it for up to about eight steps at one k-point, with the channel's inner planes held, and lined up the two sides by the potentials at their atoms. The insulator's edges are medians over 6 cells of the glass alone, which PET-MAD quenched and r²SCAN relaxed. They are from PBE0 with 1/ε∞ of exact exchange, in one snapshot of PET-MAD's zero-point and 300 K vibrations. The channel's edges are HSE06's at r²SCAN's lattice, with the valence edge raised as spin–orbit coupling raises r²SCAN's. The code is our DFT code, but for the channel's lattice and spin–orbit shift and the glass's ε∞, which are VASP's.", "check_against_measurements": {"summary": "This method failed its check, against internal photoemission from one group on 12 channels and photoemission from seven groups on silicon. Between channels, a change in the insulator's conduction edge over the channel's valence edge was 0.68 eV off (root mean square), where 0.5 was allowed and predicting no change gives 0.70. A change of insulator was 0.69 eV off for electrons, against 0.64, and 0.87 for holes, against 0.92. Without silica, both were about twice as far off as predicting no change. Against internal photoemission, the conduction edges of insulators other than silica lay 0.5 eV too low on silicon, on average, and 0.5 eV too high on germanium. Barriers for holes were 0.7 eV too high on average, and Al₂O₃'s and HfO₂'s on silicon 0.9 to 2.3 eV too high. Nine of the alloy channels weren't compared, SiGe among them. The channel's gap, which the barrier for electrons subtracts, is unchecked, as are the density, the permittivity and the bonds.", "properties": {}}, "caveats": ["The potential feels no long-range field, and it sets where the ions near the interface end up, and so the interface's dipole. Melting eight pairs again in r²SCAN moved their mean barriers by up to 0.7 eV, and the standard errors leave that out.", "A stack has a gap if r²SCAN gives it over 0.3 eV at its one k-point. The others are averaged in, and the mean is unsound if they are the majority.", "By our own rule, a cell is partly crystallised if its cations' strongest Bragg peak is over half a perfect crystal's. Glassy ones have 0.15 to 0.4 of it, and some lie between.", "The hybrid's gaps of these glasses can miss those of real films by about 2 eV either way. Silica's is 9.9 eV against a measured 8.9 (Afanas'ev and Stesmans, 2000)."], "this_stack": {"electron_barrier_ev": null, "hole_barrier_ev": null, "r2scan_gap_at_one_k_point_ev": 0.25}, "mean_of_all_stacks": {"electron_barrier_ev": null, "hole_barrier_ev": null, "percent_with_a_gap": 30.0}, "partly_crystallised": false, "strongest_bragg_peak_of_the_cations": 0.179, "mean_atom_of_the_channel_faces": {"bonds_to_insulator_anions": 2.0, "bonds_to_insulator_cations": 0.0, "bonds_along_the_face": 0.0, "share_with_under_four_bonds": 0.0}, "largest_force_left_ev_angstrom": 0.064, "quench_ps": 15.0, "structure_from_learned_potential": {"lattice_angstrom": [[11.106, 0.0, 0.0], [0.0, 11.106, 0.0], [0.0, 0.0, 32.321]], "sites_fractional": [["Si", 0.0084, 0.0201, 0.4333], ["Ge", 0.2328, 0.2206, 0.4376], ["Si", 0.9895, 0.4822, 0.4324], ["Ge", 0.2823, 0.7598, 0.4286], ["Si", 0.4835, 0.9737, 0.4256], ["Ge", 0.7808, 0.2734, 0.4273], ["Si", 0.5255, 0.5159, 0.4251], ["Ge", 0.7391, 0.7273, 0.4294], ["Si", 0.1251, 0.3717, 0.3909], ["Ge", 0.3766, 0.1208, 0.3878], ["Si", 0.1168, 0.8719, 0.3925], ["Ge", 0.3865, 0.6215, 0.3826], ["Si", 0.6273, 0.3728, 0.3856], ["Ge", 0.8883, 0.1267, 0.3849], ["Si", 0.6273, 0.8721, 0.3858], ["Ge", 0.8864, 0.6188, 0.3873], ["Si", 0.0093, 0.253, 0.3435], ["Ge", 0.2411, 0.9971, 0.3458], ["Si", 0.0047, 0.75, 0.3455], ["Ge", 0.2457, 0.4977, 0.3452], ["Si", 0.5017, 0.248, 0.3448], ["Ge", 0.7498, 0.0036, 0.3447], ["Si", 0.5071, 0.7517, 0.3419], ["Ge", 0.7491, 0.502, 0.3436], ["Si", 0.1223, 0.125, 0.3007], ["Ge", 0.3778, 0.375, 0.3007], ["Si", 0.1223, 0.625, 0.3007], ["Ge", 0.3778, 0.875, 0.3007], ["Si", 0.6223, 0.125, 0.3007], ["Ge", 0.8778, 0.375, 0.3007], ["Si", 0.6223, 0.625, 0.3007], ["Ge", 0.8778, 0.875, 0.3007], ["Si", 0.0027, 0.0, 0.2577], ["Ge", 0.2472, 0.25, 0.2577], ["Si", 0.0027, 0.5, 0.2577], ["Ge", 0.2472, 0.75, 0.2577], ["Si", 0.5027, 0.0, 0.2577], ["Ge", 0.7472, 0.25, 0.2577], ["Si", 0.5027, 0.5, 0.2577], ["Ge", 0.7472, 0.75, 0.2577], ["Si", 0.1223, 0.375, 0.2148], ["Ge", 0.3778, 0.125, 0.2148], ["Si", 0.1223, 0.875, 0.2148], ["Ge", 0.3778, 0.625, 0.2148], ["Si", 0.6223, 0.375, 0.2148], ["Ge", 0.8778, 0.125, 0.2148], ["Si", 0.6223, 0.875, 0.2148], ["Ge", 0.8778, 0.625, 0.2148], ["Si", 0.0027, 0.25, 0.1718], ["Ge", 0.2472, 0.0, 0.1718], ["Si", 0.0027, 0.75, 0.1718], ["Ge", 0.2472, 0.5, 0.1718], ["Si", 0.5027, 0.25, 0.1718], ["Ge", 0.7472, 0.0, 0.1718], ["Si", 0.5027, 0.75, 0.1718], ["Ge", 0.7472, 0.5, 0.1718], ["Si", 0.1223, 0.125, 0.1289], ["Ge", 0.3778, 0.375, 0.1289], ["Si", 0.1223, 0.625, 0.1289], ["Ge", 0.3778, 0.875, 0.1289], ["Si", 0.6223, 0.125, 0.1289], ["Ge", 0.8778, 0.375, 0.1289], ["Si", 0.6223, 0.625, 0.1289], ["Ge", 0.8778, 0.875, 0.1289], ["Si", 0.0015, 0.0029, 0.0858], ["Ge", 0.2502, 0.2464, 0.085], ["Si", 0.0046, 0.4977, 0.085], ["Ge", 0.2516, 0.7469, 0.0841], ["Si", 0.5083, 0.9961, 0.0849], ["Ge", 0.7495, 0.248, 0.0839], ["Si", 0.4996, 0.5069, 0.0856], ["Ge", 0.7525, 0.7463, 0.0856], ["Si", 0.1217, 0.3708, 0.0417], ["Ge", 0.3894, 0.1239, 0.0429], ["Si", 0.1204, 0.8737, 0.0448], ["Ge", 0.3936, 0.64, 0.0374], ["Si", 0.6177, 0.3778, 0.0451], ["Ge", 0.8901, 0.1329, 0.0394], ["Si", 0.6326, 0.8736, 0.0418], ["Ge", 0.8884, 0.6272, 0.0419], ["Si", 0.0398, 0.2248, 0.9931], ["Ge", 0.2425, 0.0078, 0.004], ["Si", 0.989, 0.7728, 0.9982], ["Ge", 0.2678, 0.4872, 0.0033], ["Si", 0.4809, 0.2766, 0.0007], ["Ge", 0.7776, 0.9846, 0.999], ["Si", 0.553, 0.7405, 0.991], ["Ge", 0.7381, 0.5124, 0.0039], ["O", 0.9214, 0.8918, 0.7118], ["O", 0.956, 0.5001, 0.5996], ["O", 0.5284, 0.6794, 0.5344], ["O", 0.8858, 0.3894, 0.683], ["Ga", 0.7038, 0.9139, 0.8089], ["Ga", 0.139, 0.3162, 0.7899], ["Si", 0.282, 0.483, 0.9106], ["O", 0.6205, 0.05, 0.7818], ["Ga", 0.4454, 0.7394, 0.7703], ["Si", 0.087, 0.8584, 0.5505], ["O", 0.2893, 0.5075, 0.5291], ["Si", 0.2653, 0.8559, 0.7107], ["O", 0.7764, 0.7585, 0.8171], ["O", 0.5411, 0.2408, 0.9571], ["O", 0.2247, 0.7166, 0.7181], ["Ga", 0.2535, 0.3393, 0.5397], ["O", 0.4447, 0.2269, 0.8696], ["O", 0.7597, 0.4168, 0.5371], ["Ga", 0.2739, 0.9647, 0.9052], ["O", 0.0996, 0.7158, 0.5423], ["O", 0.22, 0.5311, 0.953], ["O", 0.9164, 0.9839, 0.469], ["Ga", 0.1379, 0.1118, 0.7209], ["Ga", 0.2725, 0.2264, 0.871], ["O", 0.2826, 0.2665, 0.8141], ["Ga", 0.9116, 0.5322, 0.6558], ["O", 0.416, 0.0486, 0.5426], ["Ga", 0.7533, 0.7702, 0.6243], ["O", 0.9801, 0.1336, 0.6992], ["O", 0.3014, 0.8706, 0.6617], ["Ga", 0.8559, 0.9903, 0.5213], ["O", 0.3916, 0.3251, 0.5772], ["O", 0.7396, 0.0274, 0.9483], ["O", 0.9943, 0.2682, 0.9488], ["O", 0.3636, 0.3601, 0.9929], ["Si", 0.2388, 0.8028, 0.6212], ["O", 0.1579, 0.945, 0.7235], ["O", 0.3862, 0.3193, 0.6676], ["O", 0.5472, 0.0442, 0.4623], ["O", 0.5893, 0.8301, 0.7717], ["Si", 0.0616, 0.399, 0.5883], ["O", 0.2122, 0.3624, 0.8949], ["Ga", 0.9935, 0.9195, 0.7651], ["O", 0.5124, 0.6398, 0.7304], ["Ga", 0.1222, 0.1356, 0.6179], ["O", 0.1664, 0.6879, 0.6404], ["O", 0.7345, 0.4799, 0.6311], ["O", 0.1621, 0.9424, 0.5176], ["O", 0.6354, 0.3997, 0.8816], ["O", 0.0413, 0.2548, 0.8365], ["O", 0.9111, 0.1019, 0.8774], ["O", 0.4643, 0.4734, 0.468], ["Ga", 0.6846, 0.2003, 0.7726], ["O", 0.0327, 0.5884, 0.6979], ["O", 0.1491, 0.4957, 0.7984], ["Ga", 0.815, 0.9841, 0.9015], ["O", 0.44, 0.4631, 0.8352], ["O", 0.0615, 0.5535, 0.4672], ["O", 0.4663, 0.5532, 0.6204], ["Ga", 0.3373, 0.7419, 0.8647], ["O", 0.216, 0.1252, 0.6648], ["O", 0.1387, 0.1205, 0.9858], ["O", 0.1882, 0.4275, 0.6098], ["O", 0.7686, 0.9381, 0.6395], ["O", 0.297, 0.9388, 0.9595], ["O", 0.8089, 0.2272, 0.8089], ["Ga", 0.4655, 0.1766, 0.5782], ["Ga", 0.8995, 0.3671, 0.8187], ["O", 0.8964, 0.3818, 0.8768], ["O", 0.6939, 0.9302, 0.5276], ["Ga", 0.3038, 0.5312, 0.8144], ["O", 0.7423, 0.2087, 0.6334], ["O", 0.008, 0.7469, 0.7679], ["O", 0.1951, 0.8268, 0.883], ["O", 0.6274, 0.5427, 0.7977], ["Ga", 0.6848, 0.7575, 0.5272], ["Ga", 0.4143, 0.5911, 0.5033], ["O", 0.4264, 0.1143, 0.7218], ["O", 0.8892, 0.5291, 0.8009], ["O", 0.775, 0.6774, 0.7315], ["Ga", 0.939, 0.1134, 0.8191], ["O", 0.1183, 0.1089, 0.4464], ["Ga", 0.729, 0.3273, 0.6724], ["Ga", 0.4466, 0.3045, 0.8175], ["Ga", 0.9278, 0.7237, 0.7122], ["Si", 0.1724, 0.6205, 0.6846], ["O", 0.0891, 0.3875, 0.5396], ["O", 0.4894, 0.0936, 0.6291], ["O", 0.0518, 0.7198, 0.9573], ["O", 0.3299, 0.6976, 0.8066], ["O", 0.6801, 0.9249, 0.8683], ["O", 0.7771, 0.7418, 0.4817], ["Ga", 0.5145, 0.9892, 0.7413], ["O", 0.5892, 0.8384, 0.6014], ["O", 0.7366, 0.6036, 0.8835], ["O", 0.7558, 0.68, 0.5738], ["Ga", 0.5973, 0.9638, 0.6403], ["Ga", 0.9016, 0.0018, 0.6702], ["O", 0.6179, 0.6228, 0.4369], ["O", 0.508, 0.6967, 0.8675], ["O", 0.6052, 0.1786, 0.5468], ["Ga", 0.3033, 0.3767, 0.7147], ["Ga", 0.8419, 0.7179, 0.8666], ["O", 0.1922, 0.2677, 0.7352], ["O", 0.8615, 0.972, 0.7993], ["O", 0.3361, 0.7614, 0.5883], ["Ga", 0.7923, 0.5155, 0.5776], ["O", 0.2867, 0.6841, 0.4784], ["O", 0.8869, 0.3857, 0.446], ["Ga", 0.5951, 0.542, 0.6569], ["O", 0.2696, 0.2237, 0.4943], ["Ga", 0.3827, 0.1498, 0.6703], ["O", 0.797, 0.4386, 0.9608], ["Ga", 0.486, 0.7085, 0.5911], ["Ga", 0.5117, 0.3263, 0.9106], ["Ga", 0.7625, 0.6252, 0.7852], ["O", 0.6377, 0.6246, 0.9824], ["O", 0.3748, 0.4507, 0.7587], ["O", 0.146, 0.8907, 0.5972], ["O", 0.538, 0.8146, 0.9491], ["O", 0.2573, 0.5047, 0.6818], ["Ga", 0.0588, 0.7629, 0.9037], ["O", 0.0576, 0.0713, 0.7778], ["Ga", 0.1588, 0.6019, 0.5091], ["Ga", 0.0332, 0.6178, 0.8054], ["O", 0.5605, 0.3081, 0.7771], ["Ga", 0.9184, 0.272, 0.7224], ["O", 0.8852, 0.8688, 0.9859], ["O", 0.2639, 0.5877, 0.874], ["O", 0.2119, 0.1658, 0.5718], ["Ga", 0.5694, 0.0385, 0.5167], ["O", 0.9462, 0.8928, 0.5528], ["O", 0.6087, 0.4296, 0.6985], ["O", 0.5902, 0.9162, 0.6958], ["Ga", 0.8724, 0.173, 0.6024], ["O", 0.195, 0.0971, 0.8885], ["O", 0.0028, 0.6628, 0.86], ["O", 0.0114, 0.2727, 0.6089], ["O", 0.7296, 0.2107, 0.4732], ["Ga", 0.5782, 0.5469, 0.8571], ["O", 0.424, 0.4636, 0.9182], ["O", 0.8507, 0.1458, 0.5467], ["O", 0.6376, 0.6989, 0.6609], ["Ga", 0.9918, 0.2477, 0.894], ["Ga", 0.3464, 0.4274, 0.6241], ["O", 0.8819, 0.6981, 0.6539], ["O", 0.3799, 0.8733, 0.7417], ["Ga", 0.2547, 0.0716, 0.5269], ["O", 0.9766, 0.0515, 0.6221], ["O", 0.3854, 0.8776, 0.443], ["Ga", 0.5423, 0.4721, 0.7525], ["Ga", 0.7393, 0.2618, 0.5258], ["O", 0.7548, 0.2291, 0.7217], ["O", 0.9848, 0.3392, 0.7671], ["Ga", 0.7769, 0.4549, 0.9067], ["Ga", 0.553, 0.8426, 0.8942], ["O", 0.906, 0.8435, 0.8967], ["Ga", 0.6311, 0.7576, 0.7149], ["O", 0.4058, 0.9005, 0.8753]]}, "structure_after_r2scan": {"lattice_angstrom": [[11.106, 0.0, 0.0], [0.0, 11.106, 0.0], [0.0, 0.0, 32.321]], "sites_fractional": [["Si", 0.0039, 0.0177, 0.4328], ["Ge", 0.2243, 0.2175, 0.4352], ["Si", 0.9836, 0.4798, 0.4318], ["Ge", 0.2792, 0.7639, 0.4274], ["Si", 0.4794, 0.9735, 0.425], ["Ge", 0.7773, 0.2739, 0.4272], ["Si", 0.5207, 0.5156, 0.4252], ["Ge", 0.731, 0.7253, 0.4295], ["Si", 0.1207, 0.371, 0.3906], ["Ge", 0.3739, 0.1216, 0.3876], ["Si", 0.113, 0.8703, 0.3926], ["Ge", 0.3829, 0.6223, 0.3828], ["Si", 0.6249, 0.3725, 0.3865], ["Ge", 0.884, 0.1268, 0.3853], ["Si", 0.6244, 0.8708, 0.3864], ["Ge", 0.881, 0.6194, 0.3881], ["Si", 0.0063, 0.2508, 0.3432], ["Ge", 0.2391, 0.9957, 0.3456], ["Si", 0.0016, 0.7483, 0.3452], ["Ge", 0.244, 0.496, 0.3447], ["Si", 0.5003, 0.2486, 0.3446], ["Ge", 0.7477, 0.0012, 0.3444], ["Si", 0.5056, 0.7505, 0.3418], ["Ge", 0.7472, 0.5006, 0.3435], ["Si", 0.1223, 0.125, 0.3007], ["Ge", 0.3778, 0.375, 0.3007], ["Si", 0.1223, 0.625, 0.3007], ["Ge", 0.3778, 0.875, 0.3007], ["Si", 0.6223, 0.125, 0.3007], ["Ge", 0.8778, 0.375, 0.3007], ["Si", 0.6223, 0.625, 0.3007], ["Ge", 0.8778, 0.875, 0.3007], ["Si", 0.0027, 0.0, 0.2577], ["Ge", 0.2472, 0.25, 0.2577], ["Si", 0.0027, 0.5, 0.2577], ["Ge", 0.2472, 0.75, 0.2577], ["Si", 0.5027, 0.0, 0.2577], ["Ge", 0.7472, 0.25, 0.2577], ["Si", 0.5027, 0.5, 0.2577], ["Ge", 0.7472, 0.75, 0.2577], ["Si", 0.1223, 0.375, 0.2148], ["Ge", 0.3778, 0.125, 0.2148], ["Si", 0.1223, 0.875, 0.2148], ["Ge", 0.3778, 0.625, 0.2148], ["Si", 0.6223, 0.375, 0.2148], ["Ge", 0.8778, 0.125, 0.2148], ["Si", 0.6223, 0.875, 0.2148], ["Ge", 0.8778, 0.625, 0.2148], ["Si", 0.0027, 0.25, 0.1718], ["Ge", 0.2472, 0.0, 0.1718], ["Si", 0.0027, 0.75, 0.1718], ["Ge", 0.2472, 0.5, 0.1718], ["Si", 0.5027, 0.25, 0.1718], ["Ge", 0.7472, 0.0, 0.1718], ["Si", 0.5027, 0.75, 0.1718], ["Ge", 0.7472, 0.5, 0.1718], ["Si", 0.1223, 0.125, 0.1289], ["Ge", 0.3778, 0.375, 0.1289], ["Si", 0.1223, 0.625, 0.1289], ["Ge", 0.3778, 0.875, 0.1289], ["Si", 0.6223, 0.125, 0.1289], ["Ge", 0.8778, 0.375, 0.1289], ["Si", 0.6223, 0.625, 0.1289], ["Ge", 0.8778, 0.875, 0.1289], ["Si", 0.9993, 0.0038, 0.0859], ["Ge", 0.2483, 0.2476, 0.0852], ["Si", 0.0021, 0.499, 0.0853], ["Ge", 0.2497, 0.7487, 0.0845], ["Si", 0.505, 0.9982, 0.0855], ["Ge", 0.7476, 0.2497, 0.0846], ["Si", 0.4981, 0.5074, 0.0858], ["Ge", 0.7508, 0.7475, 0.0859], ["Si", 0.1168, 0.3707, 0.0419], ["Ge", 0.3854, 0.1238, 0.0423], ["Si", 0.1172, 0.8738, 0.0448], ["Ge", 0.3883, 0.6393, 0.0377], ["Si", 0.6147, 0.377, 0.0452], ["Ge", 0.884, 0.1331, 0.0396], ["Si", 0.6271, 0.8737, 0.0428], ["Ge", 0.8844, 0.6269, 0.0416], ["Si", 0.0322, 0.2259, 0.9945], ["Ge", 0.2348, 0.0102, 0.0048], ["Si", 0.9829, 0.7748, 0.9992], ["Ge", 0.2636, 0.4857, 0.0055], ["Si", 0.4763, 0.2778, 0.0013], ["Ge", 0.7706, 0.983, 0.0011], ["Si", 0.5447, 0.7397, 0.9937], ["Ge", 0.7315, 0.5136, 0.0049], ["O", 0.8983, 0.8926, 0.712], ["O", 0.9387, 0.4938, 0.5999], ["O", 0.515, 0.6783, 0.5341], ["O", 0.8645, 0.3932, 0.6845], ["Ga", 0.6802, 0.9135, 0.8102], ["Ga", 0.1178, 0.3173, 0.7904], ["Si", 0.2685, 0.4859, 0.9124], ["O", 0.5983, 0.0505, 0.7821], ["Ga", 0.4219, 0.7407, 0.771], ["Si", 0.073, 0.8578, 0.5501], ["O", 0.2771, 0.5089, 0.5283], ["Si", 0.244, 0.8582, 0.7113], ["O", 0.7543, 0.7591, 0.8179], ["O", 0.5326, 0.2417, 0.9567], ["O", 0.2023, 0.7197, 0.7194], ["Ga", 0.2421, 0.342, 0.5354], ["O", 0.4251, 0.231, 0.8695], ["O", 0.7396, 0.4111, 0.5386], ["Ga", 0.2556, 0.9674, 0.9057], ["O", 0.0884, 0.7151, 0.543], ["O", 0.2129, 0.5329, 0.9555], ["O", 0.9109, 0.9832, 0.4688], ["Ga", 0.1155, 0.1122, 0.7204], ["Ga", 0.2534, 0.2292, 0.872], ["O", 0.2601, 0.269, 0.8151], ["Ga", 0.8949, 0.5313, 0.6554], ["O", 0.4004, 0.0439, 0.5414], ["Ga", 0.7312, 0.7689, 0.6241], ["O", 0.9567, 0.1337, 0.7004], ["O", 0.2824, 0.8717, 0.6626], ["Ga", 0.8424, 0.987, 0.5197], ["O", 0.3717, 0.3215, 0.576], ["O", 0.726, 0.0263, 0.9505], ["O", 0.9824, 0.2659, 0.9497], ["O", 0.3597, 0.3611, 0.9923], ["Si", 0.2208, 0.8035, 0.6219], ["O", 0.1365, 0.9473, 0.7233], ["O", 0.3635, 0.3184, 0.6667], ["O", 0.5405, 0.0448, 0.4624], ["O", 0.5658, 0.8307, 0.7728], ["Si", 0.0485, 0.3947, 0.589], ["O", 0.1985, 0.3664, 0.8962], ["Ga", 0.9668, 0.9197, 0.7654], ["O", 0.4877, 0.6411, 0.7312], ["Ga", 0.1058, 0.1241, 0.6166], ["O", 0.147, 0.6907, 0.6417], ["O", 0.7149, 0.4762, 0.6306], ["O", 0.1497, 0.9386, 0.5173], ["O", 0.6173, 0.4006, 0.8812], ["O", 0.02, 0.2559, 0.8371], ["O", 0.891, 0.1014, 0.8781], ["O", 0.4549, 0.47, 0.4675], ["Ga", 0.6633, 0.2005, 0.7734], ["O", 0.0113, 0.5909, 0.6982], ["O", 0.1274, 0.4974, 0.7998], ["Ga", 0.7959, 0.9838, 0.9031], ["O", 0.4181, 0.4669, 0.8346], ["O", 0.0519, 0.5498, 0.4683], ["O", 0.4472, 0.5496, 0.6191], ["Ga", 0.3189, 0.7464, 0.8658], ["O", 0.1951, 0.1242, 0.6648], ["O", 0.1342, 0.125, 0.9861], ["O", 0.1685, 0.4314, 0.6132], ["O", 0.7463, 0.9358, 0.6407], ["O", 0.2854, 0.942, 0.9592], ["O", 0.7883, 0.227, 0.8094], ["Ga", 0.4457, 0.1721, 0.5764], ["Ga", 0.8784, 0.3668, 0.8197], ["O", 0.8748, 0.3806, 0.8775], ["O", 0.6804, 0.9271, 0.5283], ["Ga", 0.2787, 0.5356, 0.8179], ["O", 0.7318, 0.2041, 0.6358], ["O", 0.9835, 0.7473, 0.7681], ["O", 0.1761, 0.8301, 0.8833], ["O", 0.605, 0.5433, 0.7977], ["Ga", 0.6726, 0.7543, 0.5259], ["Ga", 0.4037, 0.5893, 0.5013], ["O", 0.4085, 0.1145, 0.7208], ["O", 0.8666, 0.5292, 0.8018], ["O", 0.7521, 0.6802, 0.7325], ["Ga", 0.9179, 0.113, 0.82], ["O", 0.1144, 0.1047, 0.4486], ["Ga", 0.7101, 0.3274, 0.6726], ["Ga", 0.4235, 0.3084, 0.8172], ["Ga", 0.9039, 0.7243, 0.712], ["Si", 0.1518, 0.6226, 0.6858], ["O", 0.0791, 0.3808, 0.5409], ["O", 0.47, 0.0922, 0.6285], ["O", 0.0402, 0.7208, 0.9571], ["O", 0.308, 0.7004, 0.808], ["O", 0.6602, 0.9252, 0.8697], ["O", 0.7715, 0.743, 0.4823], ["Ga", 0.4934, 0.989, 0.7415], ["O", 0.57, 0.8358, 0.6019], ["O", 0.7164, 0.6049, 0.8836], ["O", 0.7393, 0.6773, 0.574], ["Ga", 0.5756, 0.9619, 0.6404], ["Ga", 0.8777, 0.0039, 0.6704], ["O", 0.6102, 0.6218, 0.441], ["O", 0.4882, 0.6982, 0.8686], ["O", 0.5892, 0.1756, 0.5469], ["Ga", 0.2818, 0.3753, 0.7142], ["Ga", 0.8214, 0.7196, 0.8673], ["O", 0.1707, 0.2664, 0.7357], ["O", 0.8366, 0.9731, 0.7996], ["O", 0.3191, 0.7608, 0.5896], ["Ga", 0.7762, 0.513, 0.5773], ["O", 0.2792, 0.6864, 0.4778], ["O", 0.8813, 0.3853, 0.4476], ["Ga", 0.5754, 0.5389, 0.6556], ["O", 0.2618, 0.2231, 0.4939], ["Ga", 0.3617, 0.1487, 0.6693], ["O", 0.7861, 0.441, 0.9605], ["Ga", 0.468, 0.7066, 0.5895], ["Ga", 0.4957, 0.3264, 0.911], ["Ga", 0.7398, 0.6259, 0.786], ["O", 0.6339, 0.6279, 0.9835], ["O", 0.3551, 0.4445, 0.7586], ["O", 0.1296, 0.8923, 0.5975], ["O", 0.5225, 0.8117, 0.9512], ["O", 0.2358, 0.5073, 0.6845], ["Ga", 0.04, 0.7646, 0.9038], ["O", 0.0343, 0.0689, 0.7788], ["Ga", 0.1501, 0.6089, 0.5073], ["Ga", 0.0098, 0.6187, 0.8056], ["O", 0.5416, 0.3093, 0.7783], ["Ga", 0.8974, 0.2736, 0.7229], ["O", 0.8811, 0.8723, 0.9864], ["O", 0.2459, 0.5913, 0.876], ["O", 0.1984, 0.1546, 0.5721], ["Ga", 0.5553, 0.0346, 0.5166], ["O", 0.9324, 0.8923, 0.5526], ["O", 0.5882, 0.4303, 0.6984], ["O", 0.5662, 0.9133, 0.6958], ["Ga", 0.8572, 0.1714, 0.6019], ["O", 0.1765, 0.0981, 0.8877], ["O", 0.9829, 0.6648, 0.8601], ["O", 0.9979, 0.2678, 0.6092], ["O", 0.7245, 0.2065, 0.4727], ["Ga", 0.556, 0.5476, 0.8582], ["O", 0.4122, 0.4674, 0.9171], ["O", 0.8344, 0.1417, 0.5469], ["O", 0.6163, 0.6954, 0.6611], ["Ga", 0.9685, 0.2473, 0.8953], ["Ga", 0.329, 0.4235, 0.6218], ["O", 0.8584, 0.6953, 0.6543], ["O", 0.3569, 0.8761, 0.7431], ["Ga", 0.2392, 0.0709, 0.5247], ["O", 0.957, 0.0477, 0.6229], ["O", 0.3809, 0.8796, 0.4442], ["Ga", 0.5201, 0.4719, 0.7524], ["Ga", 0.724, 0.2575, 0.5248], ["O", 0.7337, 0.2324, 0.7228], ["O", 0.964, 0.3406, 0.7676], ["Ga", 0.7568, 0.4572, 0.9073], ["Ga", 0.5344, 0.8423, 0.8968], ["O", 0.887, 0.8441, 0.8971], ["Ga", 0.6074, 0.7551, 0.7149], ["O", 0.3892, 0.9027, 0.8768]]}, "definitions": "The barrier for holes is the channel's valence edge less the insulator's, and that for electrons is the insulator's conduction edge less the channel's. By our own rule, the glass's valence edge passes over one filled level for every 20 anions, which in oxides usually puts it 0.2 to 0.7 eV under the highest, and with nitrogen can put it further. Its conduction edge passes over up to as many empty levels that are spread over fewer than ten atoms.", "notes_on_the_results": {"why_null": "Most of this design's stacks have no gap, so charge can cross their interfaces and pin the line-up. The mean barriers are left null, as are those of each stack with no gap."}, "run_times": ["r²SCAN and HSE06 on the channel's crystal in our DFT code (8 atoms): 40 s on 16 vCPUs (AMD EPYC).", "melt, quench and vibrations of the glass with PET-MAD, 6 runs (125 atoms): 2,671 to 3,158 s each on 4 vCPUs (AMD EPYC).", "r²SCAN relaxation of the glass in our DFT code, 6 runs (125 atoms): 157 to 601 s each on 16 vCPUs (AMD EPYC, Intel Xeon).", "levels of the glass in our DFT code, once with HSE06 and twice with dielectric-dependent PBE0, 6 runs (125 atoms): 372 to 672 s each on 16 vCPUs (AMD EPYC).", "melt and quench of the insulator on the channel with PET-MAD, 10 runs (247 atoms): 687 to 1,580 s each on 16 vCPUs (AMD EPYC, Intel Xeon).", "r²SCAN relaxation of the stack in our DFT code, 10 runs (247 atoms): 205 to 634 s each on 16 vCPUs (AMD EPYC, Intel Xeon)."]}